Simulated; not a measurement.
{"material": "amorphous SiO₂/largely crystalline HfO₂ with an oxide layer of 50% Mg and 50% Ti", "family": "dipole layers between amorphous silica and largely crystalline hafnia", "design": {"dopant": "Mg", "codopant": "Ti", "share": 50}, "added_cations_1e14_per_cm2": {"Mg": 3.63, "Ti": 3.63}, "method": "Learned potentials made this structure. NEP89 quenched the two films, and PET-MAD relaxed them, and then, with every mass set to 25 u, melted the middle of the stack at 5000 K, held it at 3200 K for 4.5 ps, cooled it to 1400 K in 9 ps and then to 100 K, and relaxed it. r²SCAN at 500 eV (PAW, Γ point, dipole correction) then relaxed it for up to 12 steps, towards 0.12 eV/Å. Atoms tagged 0 stayed where the potentials put them, and those tagged 2 moved as one body. The undoped stacks' and crystalline oxides' values were calculated beforehand in the DFT code, with the same PAW files. A threshold shift is the vacuum step of a blank, which is the same stack with a layer of HfO₂, less this stack's.", "check_against_measurements": "This method missed its check: for six elements, differences between mean shifts were 0.32 V off, where 0.25 was allowed and predicting no change gives 0.44. That supports a large change's direction, and not its size. The other quantities are unchecked. Measured with Ti alone, in other stacks: about +0.25 V for 1 nm of its oxide (Maeng et al., Applied Physics Letters 96, 082905, 2010).", "limits": "There is no silicon channel, gate metal or fixed charge, and the layer was put at the interface by hand. The potentials have no explicit long-range electrostatics. PET-MAD's energies favour large dipoles more than r²SCAN's do, so it probably exaggerates differences between layers. The slab's free faces can set its gap. The melt's height is fixed by an assumed volume for each oxide, which the added thickness mostly repeats.", "note": "This is one small glass. Its step scatters from glass to glass by 0.6 to 1.2 V, depending on the layer, so only the mean of many is a prediction. A state's shares are as the DFT code divides it among the atoms, and another division would give other shares.", "zero_of_the_shifts": "The blank only adds HfO₂ to HfO₂, which should shift nothing, yet its vacuum step lies 0.26 ± 0.05 V from that of the stack with no layer, for an unknown cause. So the zero of these shifts is unsure by about that much, and those from the blank were mostly more negative than the measured ones. This layer's mean shift is negative from the blank and positive from the stack with no layer, so the calculation doesn't show which way it moves a threshold.", "threshold_shift_of_all_cells_V": {"mean": -0.203, "standard_error": 0.084, "cells": 128, "mean_from_the_stack_with_no_layer": 0.062}, "r2SCAN": {"vacuum_step_hafnia_less_silica_eV": -1.9, "slab_gap_eV": 3.692, "highest_filled_state_shares": {"O": 0.96, "Si": 0.0, "Hf": 0.04, "Mg": 0.0, "Ti": 0.01}, "lowest_empty_state_shares": {"O": 0.21, "Si": 0.0, "Hf": 0.07, "Mg": 0.0, "Ti": 0.72}, "threshold_shift_V": 1.353, "largest_force_left_eV_per_angstrom": 0.084, "dopants": {"Mg": {"effective_coordination_number": 3.67, "oxygen_bond_angstrom": 1.984, "share_of_its_oxygens_on_Si": 0.43, "share_of_its_oxygens_on_Hf": 0.71}, "Ti": {"effective_coordination_number": 4.09, "oxygen_bond_angstrom": 1.856, "share_of_its_oxygens_on_Si": 0.28, "share_of_its_oxygens_on_Hf": 0.67}}, "Si_O_Si_bridges": 42, "oxygens_on_one_Si": 12, "O_O_bonds": 0}, "structure_from_the_learned_potentials": {"cell_angstrom": [10.5, 10.5, 29.0], "elements": "O O Si Si O O O O O Si O O O Si Si Si O O Si O Si O O Si O Si O Si O O O O O O O Si Si O Si O Si Si Si O O O Si Si O Si O O O O Si O O Si O O O O O O Si O O O O O Si O Hf O O O O Hf Hf Hf O O O O O Hf O Hf O Hf O O O O Hf Hf O O Hf O O O Hf Hf Hf O O O O Hf O O Hf O O Hf Hf O O O O O O O O Hf O Hf O O O O Hf O O O Hf Hf O Hf O O Hf O Mg O O Mg O O Ti O Ti O Ti O O Ti O Mg O O O Mg", "tags": "01011100010100111110101100111011011000000010000101000001101110110101001122121222111121212111222212121112122211222112112212211112111212212221121211111111111111111111", "positions_angstrom": [[4.548, 9.423, 6.508], [9.853, 3.394, 9.613], [1.286, 8.733, 9.117], [0.218, 2.064, 10.061], [2.23, 7.221, 16.002], [3.711, 1.732, 11.175], [8.358, 1.677, 8.679], [8.595, 7.397, 7.972], [8.01, 4.345, 7.784], [4.715, 5.63, 10.333], [7.079, 8.586, 6.019], [9.818, 0.863, 10.634], [4.397, 6.359, 8.895], [4.321, 5.8, 7.399], [8.037, 9.505, 16.629], [7.022, 0.449, 13.088], [8.982, 8.843, 10.108], [10.053, 5.703, 15.203], [7.599, 5.974, 11.611], [0.946, 1.65, 8.661], [9.325, 7.393, 9.442], [2.76, 8.645, 8.43], [5.941, 1.524, 9.904], [3.054, 6.985, 12.635], [8.089, 6.135, 5.792], [7.242, 4.876, 6.439], [8.284, 9.165, 18.233], [4.53, 2.365, 9.938], [6.348, 9.583, 13.685], [6.336, 0.711, 5.537], [9.424, 10.121, 16.028], [3.524, 6.064, 11.359], [6.229, 2.314, 7.576], [4.286, 8.027, 12.903], [2.657, 2.385, 13.558], [0.662, 1.818, 7.05], [0.393, 9.435, 6.443], [3.767, 2.085, 8.51], [6.037, 2.273, 5.978], [2.039, 2.406, 6.474], [8.977, 3.139, 8.247], [6.831, 1.205, 8.576], [1.241, 9.4, 12.019], [0.237, 0.528, 6.144], [6.647, 10.227, 7.956], [4.456, 2.57, 5.838], [3.451, 2.866, 7.093], [9.138, 10.021, 11.197], [1.895, 8.942, 6.001], [2.415, 1.654, 12.149], [9.952, 2.892, 6.965], [6.951, 3.549, 5.467], [3.434, 4.455, 7.375], [9.718, 8.455, 5.849], [8.378, 7.651, 6.384], [4.718, 3.983, 10.183], [1.255, 2.394, 11.26], [3.227, 8.516, 6.856], [7.668, 10.432, 11.7], [2.543, 5.948, 13.748], [2.058, 0.138, 12.634], [3.613, 6.975, 6.528], [8.216, 1.161, 13.948], [6.136, 6.152, 10.882], [6.135, 9.835, 6.458], [8.71, 6.224, 10.395], [0.512, 7.299, 9.294], [10.15, 9.479, 12.377], [0.296, 9.447, 8.056], [5.799, 5.492, 6.833], [5.251, 8.462, 14.135], [1.442, 9.606, 10.429], [1.599, 0.173, 22.004], [5.433, 8.928, 21.524], [9.331, 7.316, 19.541], [0.23, 0.177, 23.476], [1.456, 6.704, 19.838], [9.436, 1.923, 23.104], [1.598, 7.174, 22.002], [9.436, 8.922, 23.106], [4.43, 9.212, 15.329], [1.556, 1.848, 17.743], [0.727, 9.225, 17.919], [8.796, 2.461, 16.976], [5.479, 7.176, 23.482], [7.762, 7.116, 18.081], [8.29, 0.173, 23.532], [5.622, 5.247, 19.397], [2.71, 1.923, 21.72], [10.272, 5.496, 19.337], [1.466, 3.874, 19.883], [0.251, 1.9, 15.067], [0.231, 7.176, 23.477], [8.29, 3.674, 23.531], [4.183, 8.922, 23.107], [6.847, 7.174, 22.009], [5.096, 4.197, 14.194], [0.183, 5.429, 21.519], [2.147, 2.049, 15.732], [7.958, 1.924, 21.72], [4.061, 0.199, 19.071], [6.679, 0.73, 19.762], [4.16, 7.468, 16.472], [1.598, 3.674, 22.003], [4.827, 8.582, 19.374], [8.29, 7.173, 23.533], [5.479, 0.175, 23.481], [7.959, 5.424, 21.719], [4.242, 2.36, 16.011], [5.017, 1.901, 19.465], [7.961, 8.923, 21.72], [5.479, 3.675, 23.483], [4.182, 5.423, 23.109], [9.382, 0.79, 19.243], [4.112, 3.836, 19.41], [4.183, 1.922, 23.109], [7.934, 2.188, 18.81], [6.628, 7.086, 19.873], [0.184, 8.928, 21.52], [5.432, 5.428, 21.525], [4.11, 6.678, 19.585], [0.23, 3.675, 23.475], [3.038, 3.674, 23.531], [2.129, 4.071, 15.545], [8.011, 7.933, 16.111], [0.491, 2.078, 19.381], [2.787, 0.2, 16.381], [6.848, 0.172, 22.009], [3.283, 8.58, 18.076], [9.447, 3.471, 19.408], [6.535, 5.348, 17.632], [3.038, 0.173, 23.531], [2.673, 5.331, 18.925], [0.183, 1.928, 21.518], [2.712, 8.924, 21.716], [1.348, 0.193, 19.89], [9.435, 5.423, 23.105], [6.847, 3.674, 22.009], [5.432, 1.929, 21.525], [5.421, 3.961, 16.32], [6.046, 2.5, 17.796], [3.037, 7.173, 23.53], [10.031, 9.296, 19.413], [2.71, 5.424, 21.718], [8.92, 4.364, 16.28], [5.769, 8.109, 17.732], [5.514, 7.074, 14.969], [3.198, 4.191, 13.84], [4.041, 5.402, 17.188], [1.766, 7.938, 12.378], [2.269, 10.2, 18.027], [6.886, 0.082, 16.397], [9.157, 1.317, 15.51], [6.743, 3.587, 19.947], [6.62, 3.459, 13.536], [1.08, 5.296, 17.665], [7.477, 4.418, 12.246], [1.32, 5.717, 15.726], [6.031, 1.747, 13.022], [8.725, 7.019, 14.508], [7.911, 6.938, 12.83], [8.997, 5.591, 17.771], [7.277, 3.782, 15.258], [4.942, 0.442, 16.159]]}, "structure_after_r2SCAN": {"cell_angstrom": [10.5, 10.5, 29.0], "elements": "O O Si Si O O O O O Si O O O Si Si Si O O Si O Si O O Si O Si O Si O O O O O O O Si Si O Si O Si Si Si O O O Si Si O Si O O O O Si O O Si O O O O O O Si O O O O O Si O Hf O O O O Hf Hf Hf O O O O O Hf O Hf O Hf O O O O Hf Hf O O Hf O O O Hf Hf Hf O O O O Hf O O Hf O O Hf Hf O O O O O O O O Hf O Hf O O O O Hf O O O Hf Hf O Hf O O Hf O Mg O O Mg O O Ti O Ti O Ti O O Ti O Mg O O O Mg", "tags": "01011100010100111110101100111011011000000010000101000001101110110101001122121222111121212111222212121112122211222112112212211112111212212221121211111111111111111111", "positions_angstrom": [[4.548, 9.423, 6.508], [9.855, 3.411, 9.606], [1.286, 8.733, 9.117], [0.262, 2.118, 10.058], [2.476, 7.472, 15.972], [3.733, 1.692, 11.128], [8.358, 1.677, 8.679], [8.595, 7.397, 7.972], [8.01, 4.345, 7.784], [4.758, 5.634, 10.32], [7.079, 8.586, 6.019], [9.941, 0.879, 10.665], [4.397, 6.359, 8.895], [4.321, 5.8, 7.399], [8.297, 9.763, 16.459], [7.207, 0.535, 13.051], [9.014, 8.863, 10.09], [10.343, 5.97, 15.065], [7.666, 5.96, 11.565], [0.946, 1.65, 8.661], [9.342, 7.407, 9.423], [2.76, 8.645, 8.43], [5.959, 1.546, 9.904], [3.256, 7.132, 12.614], [8.089, 6.135, 5.792], [7.242, 4.876, 6.439], [8.594, 9.444, 18.058], [4.546, 2.371, 9.919], [6.698, 9.592, 13.649], [6.336, 0.711, 5.537], [9.679, 10.392, 15.859], [3.603, 6.103, 11.38], [6.229, 2.314, 7.576], [4.555, 8.107, 12.78], [2.849, 2.536, 13.46], [0.662, 1.818, 7.05], [0.393, 9.435, 6.443], [3.767, 2.085, 8.51], [6.037, 2.273, 5.978], [2.039, 2.406, 6.474], [8.977, 3.139, 8.247], [6.831, 1.205, 8.576], [1.295, 9.477, 12.026], [0.237, 0.528, 6.144], [6.647, 10.227, 7.956], [4.456, 2.57, 5.838], [3.451, 2.866, 7.093], [9.208, 10.044, 11.163], [1.895, 8.942, 6.001], [2.458, 1.758, 12.113], [9.952, 2.892, 6.965], [6.951, 3.549, 5.467], [3.434, 4.455, 7.375], [9.718, 8.455, 5.849], [8.378, 7.651, 6.384], [4.718, 3.989, 10.191], [1.312, 2.52, 11.227], [3.227, 8.516, 6.856], [7.749, 10.539, 11.613], [2.793, 6.136, 13.788], [2.005, 0.283, 12.63], [3.613, 6.975, 6.528], [8.434, 1.361, 13.77], [6.19, 6.128, 10.857], [6.135, 9.835, 6.458], [8.755, 6.221, 10.352], [0.512, 7.299, 9.294], [10.188, 9.44, 12.363], [0.296, 9.447, 8.056], [5.799, 5.492, 6.833], [5.522, 8.522, 14.026], [1.471, 9.603, 10.429], [1.96, 0.449, 21.861], [5.795, 9.203, 21.382], [9.674, 7.603, 19.36], [0.592, 0.453, 23.334], [1.8, 6.968, 19.697], [9.798, 2.198, 22.961], [1.96, 7.449, 21.86], [9.798, 9.197, 22.964], [4.668, 9.346, 15.152], [1.868, 2.098, 17.612], [1.037, 9.521, 17.758], [9.114, 2.716, 16.811], [5.84, 7.452, 23.34], [8.08, 7.384, 17.921], [8.652, 0.448, 23.39], [5.976, 5.509, 19.267], [3.072, 2.199, 21.577], [10.597, 5.766, 19.178], [1.82, 4.117, 19.759], [0.532, 2.11, 14.903], [0.593, 7.452, 23.334], [8.652, 3.949, 23.388], [4.545, 9.198, 22.965], [7.209, 7.449, 21.866], [5.33, 4.331, 14.045], [0.545, 5.705, 21.377], [2.422, 2.272, 15.633], [8.32, 2.199, 21.578], [4.392, 0.456, 18.99], [7.027, 1.017, 19.61], [4.421, 7.69, 16.403], [1.96, 3.949, 21.86], [5.169, 8.856, 19.25], [8.652, 7.448, 23.391], [5.841, 0.451, 23.339], [8.321, 5.7, 21.577], [4.523, 2.589, 15.908], [5.36, 2.162, 19.318], [8.323, 9.198, 21.578], [5.841, 3.951, 23.34], [4.544, 5.698, 22.966], [9.715, 1.064, 19.099], [4.472, 4.098, 19.294], [4.545, 2.198, 22.967], [8.274, 2.472, 18.654], [6.982, 7.357, 19.731], [0.546, 9.203, 21.378], [5.794, 5.704, 21.383], [4.462, 6.936, 19.425], [0.592, 3.95, 23.332], [3.4, 3.95, 23.388], [2.38, 4.264, 15.449], [8.294, 8.188, 15.941], [0.827, 2.342, 19.254], [3.125, 0.424, 16.254], [7.21, 0.448, 21.867], [3.587, 8.842, 17.996], [9.798, 3.734, 19.256], [6.82, 5.646, 17.474], [3.4, 0.449, 23.389], [3.006, 5.579, 18.801], [0.545, 2.204, 21.375], [3.074, 9.199, 21.574], [1.684, 0.453, 19.754], [9.796, 5.699, 22.962], [7.209, 3.949, 21.866], [5.794, 2.204, 21.382], [5.693, 4.203, 16.189], [6.38, 2.807, 17.664], [3.399, 7.449, 23.387], [10.351, 9.574, 19.251], [3.072, 5.699, 21.576], [9.183, 4.632, 16.112], [6.074, 8.387, 17.593], [5.741, 7.166, 14.907], [3.422, 4.351, 13.701], [4.304, 5.624, 17.048], [1.958, 8.087, 12.441], [2.604, 10.45, 17.912], [7.123, 0.314, 16.219], [9.427, 1.579, 15.326], [7.115, 3.87, 19.81], [6.813, 3.483, 13.468], [1.391, 5.516, 17.561], [7.617, 4.383, 12.119], [1.618, 5.959, 15.594], [6.105, 1.734, 13.116], [9.011, 7.282, 14.323], [7.987, 6.916, 12.788], [9.29, 5.834, 17.634], [7.523, 3.951, 15.133], [5.194, 0.641, 15.87]]}, "run_times": ["melt and quench of 2 cells with the learned potential PET-MAD, 64 runs (164 atoms): 3,174 to 5,339 s each on 4 vCPUs (AMD EPYC, Intel Xeon).", "r²SCAN relaxation, 128 runs (164 atoms): 105 to 850 s each on 16 vCPUs (AMD EPYC, Intel Xeon).", "HSE06 single point, 4 runs (164 atoms): 424 to 1,184 s each on 16 vCPUs (AMD EPYC, Intel Xeon)."]}